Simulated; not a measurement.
{"formula": "C18H20N4NiO6", "space_group": "P-1", "property": "magnetic ground state among collinear orders", "method": {"name": "r²SCAN+rVV10", "program": "dft", "known_error": "On insulators without a U in our tests, it told rightly whether a magnet has a net moment or is an antiferromagnet in 124 of 135, missed measured ordered moments by 0.4 μB on average, and gave an order to 9 of 22 that really have none. Its competing phases and elements may have used any of our builds. Put on one zero, their energies agreed within 0.13 meV per atom in nine of ten, but about one magnetic run in fifty ended in another state."}, "notes": ["The moments are spins alone, and a site's is that within a sphere whose radius is about 0.4 of its atom's shortest bond.", "A label such as N1 counts that element's sites, in the structure's order.", "Without a U, the gap in r²SCAN+rVV10 of a compound with moments on an open d shell can be several times too narrow."], "caution": "Some of these results are doubtful; see the notes after them.", "values": {"magnetic_order": "ferromagnetic", "kind_of_order_is_decided_in_this_method": false, "net_moment_μB_per_formula_unit": 2.0, "magnetisation_T": 0.054, "site_moments_μB": {"N1": 0.03, "Ni": 1.66, "O2": 0.04}, "list_of_orders": [{"order": "spins opposed in none of the Ni–Ni pairs at 6.83 Å, all at 8.49 Å and all at 8.70 Å", "energy_meV_per_magnetic_atom": -0.3}, {"order": "spins opposed in all of the Ni–Ni pairs at 6.83 Å, none at 8.49 Å and all at 8.70 Å", "energy_meV_per_magnetic_atom": -0.3}, {"order": "spins opposed in none of the Ni–Ni pairs at 6.83 Å, all at 8.49 Å and none at 8.70 Å", "energy_meV_per_magnetic_atom": -0.3}, {"order": "spins opposed in all of the Ni–Ni pairs at 6.83 Å, none at 8.49 Å and none at 8.70 Å", "energy_meV_per_magnetic_atom": -0.3}, {"order": "parallel spins", "energy_meV_per_magnetic_atom": 0}]}, "structure": {"cell": {"a": 6.825, "b": 8.489, "c": 8.704, "alpha": 100.89, "beta": 112.64, "gamma": 103.88}, "sites": [["N", "2i", 0.1317, 0.9873, 0.2497], ["N", "2i", 0.2637, 0.0652, 0.5393], ["H", "2i", 0.0715, 0.6474, 0.0701], ["H", "2i", 0.1674, 0.4453, 0.2361], ["H", "2i", 0.2752, 0.9765, 0.9022], ["H", "2i", 0.1806, 0.2366, 0.3939], ["H", "2i", 0.3148, 0.8494, 1.0087], ["H", "2i", 0.3166, 0.5347, 0.558], ["H", "2i", 0.3175, 0.1371, 0.6658], ["H", "2i", 0.3006, 0.526, 0.8607], ["H", "2i", 0.3748, 0.8263, 0.7245], ["H", "2i", 0.4843, 0.5354, 0.1735], ["Ni", "1a", 0, 0, 0], ["C", "2i", 0.1362, 0.6854, 0.2113], ["C", "2i", 0.1675, 0.8495, 0.3051], ["C", "2i", 0.1893, 0.5737, 0.3052], ["C", "2i", 0.191, 0.1116, 0.393], ["C", "2i", 0.2514, 0.8978, 0.4887], ["C", "2i", 0.2735, 0.6242, 0.4882], ["C", "2i", 0.3067, 0.7871, 0.5834], ["C", "2i", 0.3778, 0.2769, 0.0151], ["C", "2i", 0.4787, 0.5363, 0.9233], ["O", "2i", 0.1944, 0.8764, 0.9249], ["O", "2i", 0.2463, 0.2339, 0.0804], ["O", "2i", 0.4009, 0.1733, 0.9019]], "relaxed_in": "r²SCAN+rVV10", "starting_structure": "a measured one from the Crystallography Open Database"}, "ground_state": {"method": "r²SCAN+rVV10", "program": "dft", "energy_above_hull_meV_per_atom": 132}, "notes_on_the_results": {"notes": ["By their coarse meshes of k-points, the list's energies can be several meV off.", "The lowest orders that were compared lie within 1 meV per magnetic atom of each other, so in this method the crystal would order only below about 10 K, if at all, unless other pairs of spins couple more strongly.", "The magnetic order is undecided, since the lowest states are too close to rank with confidence. One of them has opposed spins and no net moment, and the values are for another.", "No state is clearly lower than this one, of those found from nine collinear starts. The list's distances and energies, per Ni, are from rougher runs with fewer k-points, on the structure relaxed from parallel spins. With the full k-points, and relaxed only where that promised a gain, the best other state lies 0.3 meV per Ni lower. That is so slight that parallel spins are shown by convention. The gap depends on the order: in r²SCAN+rVV10 and on the same k-points, another state, with opposed spins and no net moment, has a gap that is 0.14 eV wider. The list leaves out further states, from 0.0 up.", "Removing the spin costs 1.9 eV with no atom moved, so that wasn't relaxed."]}}